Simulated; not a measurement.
{"formula": "BaSrMgWO6", "space_group": "F-43m", "property": "piezoelectric response", "method": {"name": "r²SCAN, from the Berry phases and stresses of strained cells, the Born charges and the vibrations at Γ, at 0 K", "program": "dft", "known_error": "In our tests of r²SCAN on three crystals like wurtzite, d₃₃ was 2 to 20% from the measured one, and a soft crystal's coefficients, or those whose electrons' and atoms' parts largely cancel, can be much further off."}, "notes": ["The coefficients are the independent ones of one domain, in Voigt's notation, with x along a and y in the plane of a and b. e is for a held strain, and d for a free crystal. Both change sign in the inverted crystal.", "The values leave out spin–orbit coupling.", "The remaining notes are on the crystal's structure and ground state.", "In a wide-gap oxide of Ti, V, Nb, Ta, Mo or W, the gap in r²SCAN is typically 0 to 15% below the measured edge of absorption, by our tests."], "caution": "Some of these results are doubtful; see the notes after them.", "structure": {"cell": {"a": 8.017}, "sites": [["Ba", "4a", 0, 0, 0], ["Sr", "4b", 0.5, 0.5, 0.5], ["Mg", "4c", 0.25, 0.25, 0.25], ["W", "4d", 0.75, 0.75, 0.75], ["O", "24g", 0.5101, 0.25, 0.25]], "relaxed_in": "r²SCAN", "starting_structure": "a calculated one from the Materials Project"}, "values": {"largest_longitudinal_e_C_per_m2": 0.5, "largest_longitudinal_d_pC_per_N": 2.6, "largest_shear_d_pC_per_N": 4.5, "size_of_hydrostatic_d_pC_per_N": 0.0, "largest_longitudinal_g_mV_m_per_N": 11.4, "largest_thickness_coupling_k2_percent": 0.4, "largest_shear_thickness_coupling_k2_percent": 0.9, "largest_clamped_film_e31f_C_per_m2": 0.43, "largest_harvesting_figure_GPa": 0.84, "e_C_per_m2": {"e14": -0.43}, "d_pC_per_N": {"d14": -4.5}, "elastic_constants_GPa": {"C11": 239, "C12": 91.0, "C44": 97.5}}, "ground_state": {"method": "r²SCAN", "program": "dft", "energy_above_hull_meV_per_atom": 11, "magnetic_order": "none"}, "notes_on_the_results": {"notes": ["The longitudinal e is largest in size along [111], at −0.50 C/m². Of that, +0.01 comes from the electrons with the atoms held, and −0.51 from the atoms' shifts.", "A plate's most nearly longitudinal thickness vibration has a coupling k² of up to 0.4%, with the plate's normal along [111]. Along it, the static permittivity with the cell held is 25.3, and the stiffness against stretching is 270 GPa. A shear thickness vibration's k² is up to 0.9%, with the normal along [110]. Its motion is along (x, y, z) = (0.00, 0.00, 1.00), with an e of 0.43 C/m² in size and a stiffness at zero field of 97.5 GPa. The static permittivity along that normal is 25.3.", "In a film that its substrate holds in the plane, the transverse coefficient e₃₁,f, which is the charge on its faces for a stretch in the plane, is up to 0.43 C/m² in size, with the film's normal along [001]. With that normal, e₃₁,f is −0.43 C/m² for a stretch along (x, y, z) = (0.71, 0.71, 0.00), against +0.43 for one across that. Of the −0.43, +0.01 comes from the electrons with the atoms held, and −0.44 from the atoms' shifts. The harvesting figure e₃₁,f²/ε is up to 0.84 GPa, with the normal along [001], where the film's relative permittivity is 25.3.", "In size, the largest longitudinal d is 2.6 pC/N, along [111]. The largest voltage coefficient g of a plate with electrodes on its faces, which is d over the free crystal's permittivity, both along its normal, is 11.4 mV m/N, along [111]. The largest shear coefficient of any cut is 4.5 pC/N in size, with the field along [001], and the shear in the plane normal to the field. The crystal isn't polar, so an equal pressure on all sides gives no polarisation.", "The lowest vibration at Γ, at 13 cm⁻¹, is too near zero to tell whether the crystal would distort."]}, "run_times": {"this_property": ["r²SCAN DFPT Γ-point phonons, permittivity and Born charges with their ground state (10 atoms, 4×4×4 k-mesh, further k-points of its own for the field's response): 33 s on 4 vCPUs (AMD EPYC).", "r²SCAN single point with Berry-phase polarisation, 3 runs (10 atoms, 5×5×5 k-mesh): 7 to 12 s each on 4 vCPUs (AMD EPYC), summing to 29 s.", "Together these used 4.1 vCPU-minutes."]}}